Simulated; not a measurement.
{"formula": "CsSCN", "space_group": "Pnma", "property": "Bader charges", "method": {"name": "r²SCAN+rVV10, with Bader's analysis of the density", "program": "our DFT code", "known_error": "In our tests on over 100 crystals, our DFT code's and VASP's mean charges of an element differed by 0.01 e in the median, and by about 0.3 e at most, in perchlorates, where our DFT code's match a calculation with all the electrons."}, "notes": ["A Bader charge is not an oxidation state: in a salt it's usually smaller, and in an alloy it also counts how the atoms share the space.", "Our own script averages the atoms' charges, and gives any maximum of the density on a bond between two like atoms of a non-metal or metalloid to those atoms.", "The remaining notes are on the crystal's structure and ground state.", "The gap in r²SCAN+rVV10 is typically 20 to 30% too narrow, by our tests."], "structure": {"cell": {"a": 7.885, "b": 6.186, "c": 8.346}, "sites": [["Cs", "4c", 0.1768, 0.25, 0.1094], ["C", "4c", 0.1697, 0.25, 0.5605], ["N", "4c", 0.2845, 0.25, 0.4698], ["S", "4c", 0.0153, 0.25, 0.6906]], "relaxed_in": "r²SCAN+rVV10", "starting_structure": "a calculated one from the Materials Project"}, "values": {"mean_charges_e": {"Cs": 0.87, "C": 0.48, "N": -1.43, "S": 0.09}, "mean_basin_volumes_Å3": {"Cs": 37.2, "C": 11.1, "N": 20.7, "S": 32.8}}, "ground_state": {"method": "r²SCAN+rVV10", "program": "our DFT code", "energy_above_hull_meV_per_atom": 9, "magnetic_order": "none"}, "run_times": {"this_property": ["Our DFT code, r²SCAN+rVV10 single point with Bader charges (16 atoms, 96 k-points): 11 s on 16 vCPUs (AMD EPYC)."]}}